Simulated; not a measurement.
{"material": "amorphous Sn₆₉Ga₃₁ oxide", "nominal_atomic_percent": {"Ga": 10.9, "O": 64.85, "Sn": 24.25}, "how_its_cells_were_made": "The learned potential PET-MAD-S 1.6 cooled 6 melts of about 99 atoms (starting temperature 3200 to 3700 K) at 71 to 82 K/ps, with its pressure corrected to DFT's, to 45% of their starting temperature, and then to 300 K in a few ps. VASP, in r²SCAN+rVV10 without spin, then relaxed each glass's atoms and volume at 0 K. Springs kept the hot anions from pairing. So fast a quench leaves more disorder than a real glass has, and the composition may really crystallise or unmix.", "cell": "Number 1 of 6. One cell's values scatter about the glass's.", "atoms_in_the_cell": {"Ga": 10, "O": 63, "Sn": 24}, "structure": {"method": "A learned potential's quench, last relaxed in r²SCAN+rVV10 by our DFT code.", "cubic_cell_side_angstrom": 10.769, "positions_angstrom": {"Ga": [[8.97, 5.02, 2.13], [8.79, 2.2, 9.82], [10.13, 7.65, 3.92], [4.15, 6.37, 5.74], [3.2, 2.85, 1.64], [10.73, 9.52, 1.96], [2.22, 1.77, 4.39], [6.47, 6.79, 7.51], [1.27, 6.02, 6.39], [3.18, 1.08, 7.29]], "O": [[3.17, 1.11, 0.97], [0.62, 0.27, 1.38], [10.39, 4.17, 1.25], [10.38, 6.63, 5.39], [4.6, 4.78, 9.87], [6.99, 3.29, 10.0], [2.92, 5.17, 6.52], [1.56, 1.15, 8.3], [9.45, 8.21, 9.0], [5.95, 10.14, 5.04], [7.33, 9.18, 10.65], [5.77, 1.11, 0.4], [0.55, 9.13, 6.13], [6.69, 8.19, 2.73], [3.86, 1.09, 3.8], [10.1, 3.34, 9.06], [2.35, 2.34, 6.15], [1.9, 4.04, 8.62], [4.96, 3.24, 2.19], [2.47, 7.28, 5.4], [3.76, 9.23, 3.45], [9.21, 6.77, 2.66], [0.78, 8.63, 3.35], [8.26, 0.5, 4.99], [6.48, 6.79, 9.36], [5.25, 1.06, 6.83], [10.01, 1.42, 3.49], [8.14, 3.47, 6.27], [1.75, 2.74, 2.9], [8.99, 8.8, 4.86], [2.91, 7.06, 1.85], [7.25, 5.67, 4.52], [7.06, 2.56, 3.75], [1.28, 0.19, 4.54], [2.57, 4.29, 0.71], [0.97, 2.31, 0.11], [0.1, 4.51, 6.42], [5.36, 6.29, 1.08], [4.05, 2.39, 8.54], [3.29, 10.12, 6.45], [4.95, 3.33, 5.1], [10.29, 1.76, 6.21], [8.25, 6.61, 6.97], [10.29, 8.3, 0.65], [9.47, 4.2, 3.83], [8.74, 2.01, 0.96], [7.57, 1.06, 8.83], [4.65, 6.08, 3.96], [1.7, 9.42, 9.82], [8.88, 9.62, 2.31], [4.79, 10.38, 8.95], [5.4, 5.31, 7.05], [1.31, 6.18, 10.37], [9.83, 0.47, 9.73], [7.2, 4.31, 1.87], [3.79, 7.5, 9.56], [5.19, 7.76, 6.47], [0.59, 7.02, 7.83], [6.75, 8.99, 8.07], [6.26, 0.43, 2.77], [9.14, 9.95, 7.17], [4.75, 9.1, 1.0], [8.31, 6.07, 0.43]], "Sn": [[8.27, 7.94, 1.22], [5.42, 8.59, 9.91], [10.17, 10.65, 5.53], [1.07, 0.46, 10.14], [9.75, 8.01, 6.96], [5.68, 1.5, 9.24], [0.66, 2.88, 7.43], [5.57, 1.46, 4.83], [0.81, 4.23, 10.34], [0.54, 7.85, 9.71], [7.48, 9.76, 3.79], [8.88, 2.45, 4.76], [3.39, 6.11, 0.21], [10.74, 2.21, 1.89], [6.82, 2.25, 1.65], [5.26, 9.74, 6.9], [5.91, 4.45, 3.74], [3.91, 4.35, 8.04], [4.67, 7.6, 2.55], [4.37, 10.75, 2.04], [8.39, 9.96, 9.03], [8.86, 5.18, 5.61], [6.55, 5.19, 10.63], [2.22, 9.18, 4.87]]}}, "density": {"method": "The volume that VASP's r²SCAN+rVV10 gave after the learned potential's quench.", "known_error": "It was 4% from the measured density (root mean square) in 45 oxide glasses and dense films.", "g_per_cm3": 6.06}, "thermal_conductivity": {"method": "Calculated by the harmonic theory of Allen and Feldman, in r²SCAN+rVV10 without spin, by our plane-wave PAW DFT code. That relaxed the cell's atoms again at its volume, to 0.003 eV/Å, and found its force constants by perturbation theory, at 500 eV and Γ. They were interpolated to 4×4×4 wavevectors, with the long-ranged forces of the Born charges. A mode's diffusivity sums its couplings to the others by the heat flux, and we gave that sum's delta function a Gaussian's standard deviation of 1.1 meV, which is four spacings of the lower half of the modes. The modes have Bose–Einstein statistics, and the structure is frozen at every temperature. Anharmonicity, the long free paths of sound waves, any electrons' heat and a film's interfaces are left out.", "known_error": "It usually reads low, and it failed its check on films. For about 55 bulk oxide glasses at room temperature, it gave a median 0.8 of the measured value, and 0.65 to 1.1 for eight in ten. About a quarter of those were measured as diffusivities, which we multiplied by our own heat capacities. For 19 oxide and nitride films the median was 0.8 too, but that range was 0.5 to 1.6, and it predicted the changes between one laboratory's films no better than assuming none. In–Zn and In–Ga–Zn oxides read 0.45 to 0.75, and no oxide of Hf or Zr could be checked. Other temperatures are nearly unchecked, and the cold values can be much lower still, as Si₃N₄'s was at 100 K.", "at_300_k_w_per_m_k": 0.779, "along_x_y_and_z_at_300_k_w_per_m_k": [0.746, 0.849, 0.743], "by_temperature_w_per_m_k": {"100 K": 0.411, "150 K": 0.557, "200 K": 0.658, "250 K": 0.729, "300 K": 0.779, "400 K": 0.841, "500 K": 0.876, "600 K": 0.896}}, "dielectric_response": {"method": "Perturbation theory in r²SCAN+rVV10 by our DFT code, on a shifted 2×2×2 mesh, with the ions' part from the harmonic modes at Γ. One soft mode can dominate that part in a cell.", "known_error": "These weren't themselves checked against measurements. In 356 oxide cells both constants were a median 2% above those of a method in VASP, whose static constant erred by about 25% against measured oxides. That one was 1.6 to 1.8 times too high for five of nine films with much La or Zr, and only 0.4 to 0.6 of the four highest measured constants, those of Nb₂O₅, SrTa₂O₆, LaLuO₃ and a bismuth borate.", "electronic_dielectric_constant": 4.01, "static_dielectric_constant": 13.2, "mean_born_charges_e": {"Ga": 3.05, "O": -2.03, "Sn": 4.06}}, "run_times": ["r²SCAN+rVV10 relaxation, perturbation theory with a field and Allen–Feldman sums in our DFT code (97 atoms): 603 s on 16 vCPUs (AMD EPYC)."]}